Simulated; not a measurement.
{"formula": "FrRb3Na2Bi2", "space_group": "P3m1", "property": "refractive index and optical absorption", "method": {"name": "r²SCAN+rVV10 by independent particles, moved to HSE06's gap, without excitons, local fields, phonons or spin–orbit coupling", "program": "dft", "known_error": "In our test on PbTe, whose gap spin–orbit coupling nearly closes, this method falsely made it a solar cell of 28% efficiency."}, "notes": ["If p, d or f levels of Bi form a band edge, spin–orbit coupling mixes them, which can brighten a weak or forbidden transition, though not one that parity forbids, and can shrink the spread between polarisations.", "The remaining notes are on the crystal's structure and ground state.", "Nearly all the compounds of Fr from which the hull is built are copies of like elements' compounds, so a missing competing phase is likelier than usual.", "Without spin–orbit coupling, the gap in r²SCAN+rVV10 of a compound of Pb, Bi or Po can be far wider than the real one, as it is in PbTe and Bi₂Te₃.", "With spin–orbit coupling a gap in r²SCAN+rVV10 is usually too narrow, so it needn't be nearer the real one than the gap without."], "caution": "Some of these results are doubtful; see the notes after them.", "structure": {"cell": {"a": 5.804, "c": 12.122}, "sites": [["Fr", "1a", 0, 0, 0], ["Rb", "1a", 0, 0, 0.3318], ["Rb", "1b", "1/3", "2/3", 0.4985], ["Rb", "1b", "1/3", "2/3", 0.8201], ["Na", "1c", "2/3", "1/3", 0.1796], ["Na", "1c", "2/3", "1/3", 0.6563], ["Bi", "1a", 0, 0, 0.6578], ["Bi", "1b", "1/3", "2/3", 0.1755]], "relaxed_in": "r²SCAN+rVV10", "starting_structure": "a guess, made by putting other elements into another crystal's structure, with its cell estimated from like compounds, by learned potentials and a fit to DFT's volumes"}, "values": {"refractive_index_at_long_wavelengths": 2.89, "electronic_permittivity": 8.34, "refractive_index_at_589_nm": 2.96, "refractive_index_at_589_nm_by_polarisation": {"across c": 2.91, "along c": 3.1}, "birefringence_at_long_wavelengths": 0.201, "birefringence_at_589_nm": 0.188, "abbe_number": null, "onset_of_direct_absorption_at_1_per_μm_eV": 0.58, "onset_above_band_gap_eV": 0.26, "onset_of_direct_absorption_at_10_per_μm_eV": 1.72, "direct_absorption_at_589_nm_per_μm": 29, "efficiency_of_an_ideal_solar_cell_0.5_μm_thick_by_direct_absorption_percent": 5.7}, "ground_state": {"method": "r²SCAN+rVV10", "program": "dft", "energy_above_hull_meV_per_atom": 11, "magnetic_order": "none"}, "notes_on_the_results": {"notes": ["Spin–orbit coupling takes much of HSE06's gap, so this spectrum, which lacks it, may be far from the real one.", "Every transition is moved up by 0.09 eV, which makes the least direct gap 0.33 eV, as in HSE06. That is also its band gap.", "The transition across r²SCAN+rVV10's least direct gap, at Γ, is forbidden or nearly so: its Kane energy 2|p|²/m is under 0.01 eV. The first transition at that point whose mean Kane energy is 1 eV or more lies 0.20 eV higher.", "Some polarisation reaches 1 per μm at 0.56 eV, and at 0.80 eV all of them do, a spread of 0.24 eV. By axis, it is first reached at 0.56 eV across c and 0.80 eV along c.", "Up to 7 eV, the mean ε₂, smoothed by 0.1 eV, has peaks of 9.2 at 2.0 eV, 10 at 3.0 eV, 7.5 at 3.8 eV and 1.7 at 6.7 eV.", "Light of 589 nm lies above the direct gap, so the index there is the real part of a complex one, which we haven't tested and which can change fast with the wavelength. The mean index doesn't rise from 656 nm to 486, where it is 3.77 and 2.47, so it has no Abbe number.", "Sunlight (AM1.5G) offers 68.4 mA/cm² above the band gap of 0.33 eV, of which a film 500 nm thick on a mirror, with no reflection at its front, absorbs 62.8. With only the radiative loss of a perfect absorber with that gap, a film's efficiency would be 5.7%.", "Spin–orbit coupling, which is left out, leaves little or no band gap, and may move the onsets too. A solar cell's efficiency could be far from this one.", "The onsets share the error of HSE06's gap. In our tests on 27 semiconductors to which it gave under 1 eV, HSE06 missed the measured gap by 0.2 eV on average."]}, "run_times": {"this_property": ["HSE06 single point with band energies, 3 runs (8 atoms, 75 k-points): from 24 s (bands at 5 k-points) to 28 s (bands at 4 k-points) on 32 vCPUs (AMD EPYC), summing to 76 s.", "r²SCAN+rVV10 single point with independent-particle optics, 2 runs (8 atoms, 108 k-points): 1.9 min (1 k-point for the optics, 12 empty bands) and 26 min (59 empty bands, k·p interpolation between the k-points) on 4 vCPUs (Intel Xeon).", "Together these used 2.6 vCPU-hours."]}}